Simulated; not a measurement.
{"formula": "SnO", "space_group": "P4/nmm", "property": "a dopant's or impurity's charge states, levels and formation energy", "of": {"defect": "interstitial H"}, "series": ["Guests between the atoms in SnO (P4/nmm)", "H between the atoms in different crystals"], "results": {"r²SCAN+rVV10": {"method": {"name": "r²SCAN+rVV10 supercell at one k-point, searched from several starting structures in PBEsol, corrected for its size, and set against HSE06's band edges, with the energies of the states that are stable or nearly so from a larger supercell of 100 atoms at four k-points", "program": "VASP 6.6.1 for the supercells and the alignment of the band edges, and our DFT code for the host's permittivities, gap in HSE06 and competing phases, with our own scripts for the search, the relaxations and the size correction", "known_error": "As it's run here, 10 levels of interstitial hydrogen were 0.07 eV from measured ones on average, or 25% of their mean depth, and mostly too deep. For impurities of all sorts it missed our pass mark in Ge, since it lacked over a fifth of the levels and it often mistook the change from one guest to another: 29 levels were 24% of the gap off on average, and mostly too high. The tests of the method as it's run here weren't blind: the calculation, and our rules for which values count, were refined after results on those cases had been seen, though nothing was fitted to them. With earlier builds and no larger supercell, a blind test passed our mark on hydrogen in eight semiconductors, whose depths were 0.07 eV from measured ones on average (17% of the mean depth). Formation energies were checked only for 8 interstitial 3d metals in Si, and were 0.43 eV (16%) from measured ones on average, and mostly too low.", "formation_energies": "They are VASP's, all lowered by 0.04 eV, which is our DFT code's difference from it on single points at a charge of +1, each with its own elements. That is because VASP's PAW files here are lighter."}, "values": {"host_band_gap_in_HSE06_eV": 0.27, "stable_charges": [1, 0], "further_charges_may_be_stable": true, "transition_levels": [{"charges": "+1/0", "above_valence_band_eV": null, "below_conduction_band_eV": null}], "formation_energy_with_fermi_level_at_valence_band_top_eV": {"+1": 1.57, "0": null}, "formation_energy_with_fermi_level_in_mid_gap_eV": 1.71, "growth_for_these_energies": {"favours_the_defect": "most", "chemical_potentials_from_elements_at_0_K_eV": {"H": -0.71}, "in_equilibrium_with": ["H₂ gas at 1000 K and 1 bar"]}}, "bader_charges": {"method": "Bader's partition of r²SCAN+rVV10's density in our DFT code, on VASP's structures and spins, in units of e. They are usually much smaller than formal charges.", "by_the_cell's_charge": {"+1": {"guest": -0.35, "nearest_neighbours": [{"element": "Sn", "count": 1, "mean_charge": 2.21, "in_the_perfect_crystal": 1.33}]}}}, "second_code": {"method": "Our DFT code repeated the stable states in r²SCAN+rVV10 as single points on VASP's structures and spins, with its own PAW files and its own energies of the elements. It then searched each for a lower electronic state, with the spin free and the atoms held. The structures, the band edges, any change in a larger supercell and any hydrogen-like estimate are taken from the first calculation, so those aren't checked.", "formation_energy_from_the_elements_in_mid_gap": {"VASP_eV": 1.04, "dft_eV": 1.0, "difference_as_percent": -3.7}, "search_by_charge": {"+1": "It found no state more than 0.05 eV lower."}}}, "HSE06": {"method": {"name": "HSE06 supercell at one k-point, with the atoms relaxed from where r²SCAN+rVV10 left them after a search in PBEsol, and corrected for its size, with r²SCAN+rVV10's changes of energy in a larger supercell of 100 atoms at four k-points", "program": "Our DFT code, after the semilocal runs in VASP 6.6.1, with our own scripts for the search, the relaxations and the size correction", "known_error": "As it's run here, 10 levels of interstitial hydrogen were 0.06 eV from measured ones on average, or 23% of their mean depth. For impurities of all sorts it missed our pass mark in Ge, since it lacked over a fifth of the levels and it often mistook the change from one guest to another: 30 levels were 24% of the gap off on average, and mostly too high. The tests of the method as it's run here weren't blind: the calculation, and our rules for which values count, were refined after results on those cases had been seen, though nothing was fitted to them. With an earlier build of VASP, no larger supercell and the atoms held, a blind test passed our mark on hydrogen in eight semiconductors, whose depths were 0.09 eV from measured ones on average (20% of the mean depth)."}, "values": {"host_band_gap_eV": 0.33, "stable_charges": [1, 0], "further_charges_may_be_stable": true, "transition_levels": [{"charges": "+1/0", "above_valence_band_eV": null, "below_conduction_band_eV": null}]}}, "DD-RSH-CAM": {"method": {"name": "DD-RSH-CAM supercell at one k-point, with the atoms relaxed from where r²SCAN+rVV10 left them after a search in PBEsol, and corrected for its size, with r²SCAN+rVV10's changes of energy in a larger supercell of 100 atoms at four k-points", "program": "Our DFT code, after the semilocal runs in VASP 6.6.1, with our own scripts for the search, the relaxations and the size correction", "known_error": "As it's run here, 10 levels of interstitial hydrogen were 0.18 eV from measured ones on average, or 67% of their mean depth, and mostly too deep. We count that as a miss. For impurities of all sorts it missed our pass mark in Ge, since it lacked over a fifth of the levels and it often mistook the change from one guest to another: 30 levels were 23% of the gap off on average, and mostly too high. The tests of the method as it's run here weren't blind: the calculation, and our rules for which values count, were refined after results on those cases had been seen, though nothing was fitted to them. With an earlier build of VASP, no larger supercell and the atoms held, a blind test passed our mark on hydrogen in eight semiconductors, whose depths were 0.13 eV from measured ones on average (29% of the mean depth)."}, "values": {"host_band_gap_eV": 0.56, "stable_charges": [1, 0], "further_charges_may_be_stable": true, "transition_levels": [{"charges": "+1/0", "above_valence_band_eV": null, "below_conduction_band_eV": null}]}}}, "formation_energy_from_the_elements_in_mid_gap": {"about": "The guest comes from its element at 0 K, and any atom that it replaces returns to its own, so no compound limits their chemical potentials. The Fermi level is in the middle of HSE06's gap, and each method has its own lowest charge there. The elements have r²SCAN's structures and magnetic orders in each method, but for weak moments and moves worth under 0.05 eV, and any change that r²SCAN found in a larger supercell is added in each. Unless it's noted otherwise, the r²SCAN and rev-vdW-DF2 values are VASP's, shifted by our DFT code's difference from it on single points in r²SCAN. The HSE06 value comes from the same code and supercells as its levels, with no dispersion forces. The rev-vdW-DF2 value comes from single points in VASP on r²SCAN's structures and spins, at each charge within 0.5 eV of the lowest in r²SCAN. HSE06's and rev-vdW-DF2's formation energies haven't been checked against measurements.", "r²SCAN+rVV10": {"program": "VASP, shifted towards our DFT code", "charge": 1, "energy_eV": 1.0}, "HSE06": {"no_value": "It isn't settled in this method."}, "rev-vdW-DF2": {"program": "VASP, shifted towards our DFT code", "charge": 1, "energy_eV": 1.27}, "agreement": {"on_the_sign": "they agree", "spread_eV": 0.27, "spread_as_percent_of_the_mean_size": 24}}, "explaining_quantities": {"about": "These are for the first supercell, and the charges that came out stable, except those whose energy is only an estimate. Each functional relaxes from the last one's structure, and stops once it's predicted to gain under 8 meV more (16 in r²SCAN, after its first step), so distances may be a few hundredths of an Å off its own minimum, or still the last one's. One k-point can split bonds that should be equal, by as much as 6% for a soft centre in a narrow gap, and so a splitting of that size doesn't show a real distortion. A guest's move off its site may be false too. Orbitals are Kohn–Sham ones at the supercell's one k-point, which misses the band edges, and count from that functional's own valence-band top with no correction for the cell's charge, so they aren't transition levels. The nearest atoms needn't all be bonded.", "host_band_edges_on_r²SCAN+rVV10's_structure_with_the_mean_potentials_aligned": {"r²SCAN+rVV10": {"valence_band_top_eV": 0.0, "conduction_band_bottom_eV": 0.03}, "HSE06": {"valence_band_top_eV": -0.16, "conduction_band_bottom_eV": 0.11}}, "host_static_permittivity_in_r²SCAN_principal_values": [12.6, 22.2, 22.2], "r²SCAN+rVV10": {"moments_and_shares": "within VASP's atomic spheres", "by_charge": {"+1": {"nearest_atoms_Å": {"Sn": [1.71, 2.88, 2.9], "O": [2.92]}, "largest_move_of_a_host_atom_Å": 0.39, "the_cell's_moment_μB": 0, "highest_filled_orbital": {"eV": -0.31, "percent_on_the_guest": 0}, "lowest_empty_orbital": {"eV": 1.04, "percent_on_the_guest": 1}}}}, "HSE06": {"moments_and_shares": "Hirshfeld's and Voronoi's, in our DFT code", "by_charge": {"+1": {"is_settled": false, "nearest_atoms_Å": {"Sn": [1.71, 2.91, 2.93, 2.95]}, "largest_move_of_a_host_atom_Å": 0.39, "the_cell's_moment_μB": 0, "highest_filled_orbital": {"eV": -0.36, "percent_on_the_guest": 1}, "lowest_empty_orbital": {"eV": 1.43, "percent_on_the_guest": 2}}}}, "DD-RSH-CAM": {"moments_and_shares": "Hirshfeld's and Voronoi's, in our DFT code", "by_charge": {"+1": {"is_settled": false, "nearest_atoms_Å": {"Sn": [1.69, 2.94, 2.95, 2.96]}, "largest_move_of_a_host_atom_Å": 0.39, "the_cell's_moment_μB": 0, "highest_filled_orbital": {"eV": -0.35, "percent_on_the_guest": 1}, "lowest_empty_orbital": {"eV": 1.67, "percent_on_the_guest": 2}}}}}, "structure": {"host": {"relaxed_in": "r²SCAN+rVV10", "relaxed_by": "our DFT code", "origin_choice": 2, "cell": {"a": 3.795, "c": 4.767}, "sites": [["Sn", "2c", 0.25, 0.25, 0.2403], ["O", "2a", 0.75, 0.25, 0]], "starting_structure": "a measured one from the Crystallography Open Database"}, "defect_in_r²SCAN+rVV10": {"supercell_vectors_Å": [[7.589, -3.795, 4.767], [3.795, 7.589, -4.767], [-3.795, 7.589, 4.767]], "the_16_nearest_atoms_from_the_guest_by_charge_Å": {"+1": [["Sn", 0.01, 0.08, 1.71], ["Sn", -1.9, -1.83, -1.15], ["Sn", 1.94, -1.81, -1.15], ["O", 0.03, -1.83, -2.28], ["Sn", -1.86, 1.98, -1.15], ["O", -1.88, 0.07, -2.3], ["Sn", 1.92, 1.97, -1.15], ["O", 1.92, 0.07, -2.31], ["O", 0.02, 1.96, -2.31], ["O", 0.0, -1.81, 2.52], ["O", 1.91, 0.07, 2.49], ["O", -1.89, 0.1, 2.5], ["O", 0.02, 1.97, 2.49], ["Sn", 0.01, 0.07, -3.45], ["Sn", 0.0, -3.73, 1.33], ["Sn", -3.81, 0.08, 1.31]]}}}, "notes": {"on all the methods": ["Charges from +1 to −1 were calculated, in a supercell of 48 atoms whose images lie 9.7 Å apart. There, at one mean-value k-point, away from Γ, VASP relaxed 34 defect structures with PBEsol, and then, with r²SCAN+rVV10, the best at each charge that the defect held. A relaxation stops, often at its first step in the second functional, once it is predicted to gain under 4 meV more in the first or 8 meV in the second (16 after its first step), and that gain is counted. One that runs out of steps may have up to 50 meV left. The size correction (after Kumagai and Oba) uses a static permittivity of 13 to 22 by axis. That permittivity may not be converged. Of the structures in PBEsol, 16 began from random places, at charges of +1 and −1. Where PBEsol left other forms near the best there, the lowest few were relaxed in r²SCAN+rVV10 too. Last, five in PBEsol began from the best structure of a nearby charge. That stage found no clearly lower state that is counted. Since the first supercell's size can decide between close structures, two more of them, at a charge of +1, were relaxed in r²SCAN+rVV10 in a larger one too. For the charge +1 such a structure lies 0.11 eV (42% of HSE06's gap) below the earlier choice there, and 0.09 eV below it in the first supercell. It takes that one's place in both cells. A structure that was replaced didn't go on to the hybrids, in which it could be the lower.", "Only the nearest neighbours are listed, so longer bonds may be left out.", "Every value leaves out spin–orbit coupling.", "The host was relaxed with its symmetry kept. On a coarser k-mesh that both codes took, VASP's gap with the supercell's PAW files differs from our DFT code's in HSE06 by +0.017 eV (+6.2%), and in DD-RSH-CAM by +0.030 eV (+8.4%).", "DD-RSH-CAM's share of exact exchange comes from the electronic permittivity in r²SCAN, and wasn't made self-consistent. Fitted to the screening in the random-phase approximation on r²SCAN's bands, its inverse range is 1.30 Å⁻¹.", "The search can still miss a lower structure. In 91 settled defects of a random sample, twelve further random starting structures at each charge that they held lowered the least energy at some Fermi level by over 0.1 eV in 11, in r²SCAN's first supercell. The median of those falls was 0.4 eV (17% of the gap), and the largest 1.9 eV. Counting unstable charges too, 27 of 424 states fell by over 0.1 eV. This record's values include no such further random structures.", "To scale any error here, 0.1 eV is 37% of this crystal's gap in HSE06. The tests and other runs of ours that the methods' notes cite mostly used earlier builds of the programs."], "on r²SCAN+rVV10": ["Aligned by the mean electrostatic potential, HSE06's valence-band top lies 0.16 eV below r²SCAN+rVV10's, and its conduction-band bottom 0.08 eV above r²SCAN+rVV10's, whose gap is 0.03 eV with the supercell's settings. Since its bands meet or nearly do, r²SCAN+rVV10's edges needn't be the same states as HSE06's, so whatever rests on them is rough. Unless it is said below, a deep level stays put while those edges move, so its depth changes by that edge's shift.", "With r²SCAN+rVV10, VASP also relaxed the states that are stable or nearly so in a larger supercell, of 100 atoms whose images lie 12.3 Å apart, and corrected them likewise. That changed their energies by −0.02 eV at +1. In that cell they and the perfect crystal were last relaxed with four k-points in place of one, which by itself changed their energies by up to 0.01 eV. The results include those changes, while the structures are the first cell's. Any other charge takes the change of the nearest one that was repeated, or of that one's earlier structure where the larger cell chose another. Counting from the valence-band top, and with the structures that the larger cell chose, the first cell alone gave (+1/0) not settled.", "The level (+1/0) isn't settled: at a charge of 0, no sure result came of the search for a distortion that traps its electron. It isn't known whether the defect can turn negative.", "At a charge of +1, it has 1 Sn at 1.71 Å.", "At a charge of −1 it or the atoms near it can rearrange, but the best such structure that was found misses being stable by 0.53 eV where it comes nearest: it has 4 Sn at 2.19 to 2.30 Å and 2 O at 2.42 to 2.46 Å.", "These further numbers aren't settled. By r²SCAN+rVV10's own states, at +1, 0 and −1, (+1/0) lies 0.65 eV inside the conduction band. A carrier in a wide orbital is counted from its band edge there, and moves with it from r²SCAN to HSE06. The energy of so spread a hole depends on the cell. At its one k-point, the perfect crystal's highest filled level lies 0.22 eV below the valence-band top.", "These numbers aren't settled, and are only for information. With the Fermi level at the valence-band top, the formation energy came out at 1.84 eV or less at a charge of 0. A bound isn't a run's energy, but that of the next charge with a weakly bound carrier added.", "H₂ is taken as no richer than at 1000 K and 1 bar, and all else is at 0 K. ", "The chemical potentials rest on energies at 0 K in r²SCAN+rVV10, by our DFT code, of the elements, the host and any competing phases, each relaxed within its symmetry and searched for lower magnetic states in small cells. Those phases were picked from lists of known and predicted crystals by earlier calculations and learned potentials' estimates, so one may have been missed. Unmeasured cells that seem to be only the host with a little of the guest weren't counted."], "on HSE06": ["Our DFT code then relaxed the perfect cell and three of the defect's structures in HSE06, on the same lattice but without dispersion forces. The perfect cell's atoms moved by up to 0.02 Å, which gained 0.05 eV, and the defect's structures were given the same moves beforehand. The valence-band top and the gap of 0.33 eV are HSE06's by our DFT code for the crystal's own cell, whose atoms were relaxed likewise, but on a k-mesh and with its symmetry kept. That widened the gap by 0.06 eV.", "At each structure's end our DFT code searched for a lower electronic state, with the net spin free. The atoms were held in that search, so it can miss a state that is lower only once they have moved. For the states that count it found none more than 0.03 eV lower.", "With r²SCAN+rVV10, VASP also relaxed the states that are stable or nearly so in a larger supercell, of 100 atoms whose images lie 12.3 Å apart, and corrected them likewise. That changed their energies by −0.02 eV at +1. In that cell they and the perfect crystal were last relaxed with four k-points in place of one, which by itself changed their energies by up to 0.01 eV. HSE06 wasn't run in that cell, and its energies at those charges are given the same changes. Any other charge takes the change of the nearest one that was repeated, or of that one's earlier structure where the larger cell chose another.", "As the Fermi level rises through the gap, the defect's charge goes from +1 to 0. (+1/0) isn't settled: at a charge of 0, no sure result came of the search for a distortion that traps its electron. It isn't known whether the defect can turn negative.", "Counting from the valence-band top, the study from r²SCAN+rVV10's energies, in HSE06's gap of 0.27 eV on r²SCAN's structure, has (+1/0) not settled.", "At a charge of +1, it has 1 Sn at 1.71 Å.", "At a charge of −1 it can rearrange, but the best such structure that was found misses being stable by 0.59 eV where it comes nearest: it has 4 Sn at 2.16 to 2.31 Å and 2 O at 2.42 to 2.48 Å.", "The defect's own relaxation in HSE06 gained 0.01 eV at +1, 0.03 eV at 0 and 0.01 eV at −1.", "From H₂ gas at 1000 K and 1 bar, whatever else that would form, H⁺ costs 1.59 eV with the Fermi level at the valence-band top.", "These further numbers aren't settled. By HSE06's own states, at +1, 0 and −1, (+1/0) lies 0.62 eV inside the conduction band."], "on DD-RSH-CAM": ["Our DFT code then relaxed the perfect cell and three of the defect's structures in DD-RSH-CAM, on the same lattice but without dispersion forces. The perfect cell's atoms moved by up to 0.03 Å, which gained 0.26 eV, and the defect's structures were given the same moves beforehand. The valence-band top and the gap of 0.56 eV are DD-RSH-CAM's by our DFT code for the crystal's own cell, whose atoms were relaxed likewise, but on a k-mesh and with its symmetry kept. That widened the gap by 0.20 eV. DD-RSH-CAM's share of exact exchange falls from 100% at short range to 13% at long range, which is the inverse of the crystal's electronic permittivity, and is half way between at 0.4 Å.", "At each structure's end our DFT code searched for a lower electronic state, with the net spin free. The atoms were held in that search, so it can miss a state that is lower only once they have moved. For the states that count it found none more than 0.03 eV lower.", "With r²SCAN+rVV10, VASP also relaxed the states that are stable or nearly so in a larger supercell, of 100 atoms whose images lie 12.3 Å apart, and corrected them likewise. That changed their energies by −0.02 eV at +1. In that cell they and the perfect crystal were last relaxed with four k-points in place of one, which by itself changed their energies by up to 0.01 eV. DD-RSH-CAM wasn't run in that cell, and its energies at those charges are given the same changes. Any other charge takes the change of the nearest one that was repeated, or of that one's earlier structure where the larger cell chose another.", "As the Fermi level rises through the gap, the defect's charge goes from +1 to 0. (+1/0) isn't settled: at a charge of 0, no sure result came of the search for a distortion that traps its electron. It isn't known whether the defect can turn negative.", "Counting from the valence-band top, the study from r²SCAN+rVV10's energies, in HSE06's gap of 0.3 eV, has (+1/0) not settled.", "At a charge of +1, it has 1 Sn at 1.69 Å.", "At a charge of −1 it can rearrange, but the best such structure that was found misses being stable by 0.44 eV where it comes nearest: it has 4 Sn at 2.16 to 2.32 Å and 2 O at 2.41 to 2.49 Å.", "The defect's own relaxation in DD-RSH-CAM gained 0.02 eV at +1, 0.03 eV at 0 and 0.01 eV at −1.", "From H₂ gas at 1000 K and 1 bar, whatever else that would form, H⁺ costs 1.42 eV with the Fermi level at the valence-band top.", "These further numbers aren't settled. By DD-RSH-CAM's own states, at +1, 0 and −1, (+1/0) lies 0.55 eV inside the conduction band.", "In our tests on oxides of Zn, Cd or main-group metals, DD-RSH-CAM's gap was usually wider than the measured one, in nine of them by 0.7 eV on average. So this gap may be too wide, and levels may lie nearer one edge or both than is given."]}, "run_times": ["HSE06 single point, with a search for lower states, in our DFT code (48 atoms): 269 s on 8 vCPUs (Intel Xeon).", "HSE06 relaxation, with a search for lower states, in our DFT code, 4 runs (48 to 49 atoms): 325 to 452 s each on 8 vCPUs (AMD EPYC, Intel Xeon).", "HSE06 band edges of the host in our DFT code (4 atoms): 5 s on 16 vCPUs (AMD EPYC).", "HSE06 relaxation of the host's own cell in our DFT code (4 atoms): 30 s on 8 vCPUs (Intel Xeon).", "HSE06 band edges of the host in our DFT code (4 atoms): 15 s on 8 vCPUs (AMD EPYC).", "DD-RSH-CAM single point, with a search for lower states, in our DFT code (48 atoms): 415 s on 8 vCPUs (Intel Xeon).", "DD-RSH-CAM relaxation, with a search for lower states, in our DFT code, 4 runs (48 to 49 atoms): 260 to 842 s each on 8 vCPUs (AMD EPYC, Intel Xeon).", "DD-RSH-CAM band edges of the host in our DFT code (4 atoms): 12 s on 16 vCPUs (AMD EPYC).", "DD-RSH-CAM relaxation of the host's own cell in our DFT code (4 atoms): 20 s on 8 vCPUs (AMD EPYC).", "DD-RSH-CAM band edges of the host in our DFT code (4 atoms): 45 s on 8 vCPUs (Intel Xeon).", "HSE06 single point of a reference in our DFT code (2 atoms): 5 s on 8 vCPUs (AMD EPYC).", "DD-RSH-CAM single point of a reference in our DFT code (2 atoms): 6 s on 8 vCPUs (AMD EPYC).", "r²SCAN+rVV10 single point, with a search for lower states, in our DFT code, 2 runs (48 to 49 atoms): 29 to 44 s each on 8 vCPUs (AMD EPYC, Intel Xeon).", "r²SCAN+rVV10 single point of a reference in our DFT code (2 atoms): 4 s on 8 vCPUs (AMD EPYC)."]}